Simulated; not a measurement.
{"formula": "CuI", "space_group": "F-43m", "property": "the optical frequencies, with the atoms that move in each", "method": {"name": "lattice dynamics at Γ, starting from the crystal as relaxed in vdW-DF-cx", "program": "VASP 6.6.1", "run_in": "vdW-DF-cx", "as_run": ["VASP calculated the vibrations at Γ from displacements in vdW-DF-cx, for the relaxed crystal."], "in_general": "The harmonic frequencies at the zone centre of the primitive cell are calculated in the ground state's own method and magnetic order, for a metal or an insulator. They leave out the longitudinal shift, anharmonicity and the rest of the zone, so they can't show that a crystal is stable. Against 15 or more crystals' measurements, r²SCAN's and HSE06's highest frequency was typically 2 or 3% off, more if soft. Our DFT code gives the force constants, or VASP the forces on displaced atoms, from which our own scripts take them. The scripts impose the crystal's symmetry and the acoustic sum rule, and find the modes."}, "notes": ["VASP calculated the vibrations at Γ from displacements in vdW-DF-cx, for the relaxed crystal."], "structure": {"cell": {"a": 5.982}, "sites": [["Cu", "4a", 0, 0, 0], ["I", "4c", 0.25, 0.25, 0.25]], "relaxed_in": "vdW-DF-cx", "starting_structure": "a measured one from the Crystallography Open Database"}, "values": {"lowest_optical_vibration_at_Γ_in_cm⁻¹": 139, "highest_vibration_at_Γ_without_the_longitudinal_shift_in_cm⁻¹": 139}, "notes_on_the_results": {"notes": ["Optical vibrations at Γ in cm⁻¹: 139 (×3). Its kinetic energy is 67% Cu and 33% I. In a polar crystal these are the transverse frequencies.", "Each element's frequency in cm⁻¹, if one of its atoms moved in every primitive cell, all in step, with the other atoms held, as a root mean square over sites and directions: Cu 113 and I 80. The root mean square of all the frequencies at Γ, with the three acoustic ones as zero, is 98 cm⁻¹."]}, "run_times": {"this_calculation": ["VASP, vdW-DF-cx forces in one displaced cell for Γ phonons, 2 runs (2 atoms, 432 k-points): 46 to 54 s each on 16 vCPUs."]}}